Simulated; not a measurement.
{"material": "amorphous Mg₀.₈Ba₀.₂O₁ on Ge", "family": "amorphous insulators on silicon, germanium and other cubic channels", "design": {"channel": "Ge", "host": "Mg", "guest": "Ba", "share": 0.2, "nitrogen": 0}, "what": "one periodic stack of amorphous Mg₀.₈Ba₀.₂O₁ and Ge(001), with two interfaces", "formula": "Ba15Mg60Ge88O91", "method": "A stack is periodic, with two abrupt interfaces on Ge(001), and has no native oxide, interlayer, hydrogen or fixed charge. The insulator has just enough extra anions to take the electrons of the faces' cut bonds. The insulator was melted and quenched between the faces by the learned potential PET-MAD, with every mass set to 25 u, under restraints that keep the channel whole, its back bonds free of anions, the anions apart and the film unpolarised. Then r²SCAN relaxed it for up to about eight steps at one k-point, with the channel's inner planes held, and lined up the two sides by the potentials at their atoms. The insulator's edges are medians over 6 cells of the glass alone, which PET-MAD quenched and r²SCAN relaxed. They are from PBE0 with 1/ε∞ of exact exchange, in one snapshot of PET-MAD's zero-point and 300 K vibrations. The channel's edges are HSE06's at r²SCAN's lattice, with the valence edge raised as spin–orbit coupling raises r²SCAN's. The code is our DFT code, but for the channel's lattice and spin–orbit shift and the glass's ε∞, which are VASP's.", "check_against_measurements": {"summary": "This method failed its check, against internal photoemission from one group on 12 channels and photoemission from seven groups on silicon. Between channels, a change in the insulator's conduction edge over the channel's valence edge was 0.68 eV off (root mean square), where 0.5 was allowed and predicting no change gives 0.70. A change of insulator was 0.69 eV off for electrons, against 0.64, and 0.87 for holes, against 0.92. Without silica, both were about twice as far off as predicting no change. Against internal photoemission, the conduction edges of insulators other than silica lay 0.5 eV too low on silicon, on average, and 0.5 eV too high on germanium. Barriers for holes were 0.7 eV too high on average, and Al₂O₃'s and HfO₂'s on silicon 0.9 to 2.3 eV too high. Nine of the alloy channels weren't compared, SiGe among them. The channel's gap, which the barrier for electrons subtracts, is unchecked, as are the density, the permittivity and the bonds.", "properties": {}}, "caveats": ["The potential feels no long-range field, and it sets where the ions near the interface end up, and so the interface's dipole. Melting eight pairs again in r²SCAN moved their mean barriers by up to 0.7 eV, and the standard errors leave that out.", "A stack has a gap if r²SCAN gives it over 0.3 eV at its one k-point. The others are averaged in, and the mean is unsound if they are the majority.", "By our own rule, a cell is partly crystallised if its cations' strongest Bragg peak is over half a perfect crystal's. Glassy ones have 0.15 to 0.4 of it, and some lie between.", "The hybrid's gaps of these glasses can miss those of real films by about 2 eV either way. Silica's is 9.9 eV against a measured 8.9 (Afanas'ev and Stesmans, 2000)."], "this_stack": {"electron_barrier_ev": 2.604, "hole_barrier_ev": 2.17, "r2scan_gap_at_one_k_point_ev": 0.855}, "mean_of_all_stacks": {"electron_barrier_ev": 2.576, "hole_barrier_ev": 2.198, "percent_with_a_gap": 90.0}, "partly_crystallised": false, "strongest_bragg_peak_of_the_cations": 0.134, "mean_atom_of_the_channel_faces": {"bonds_to_insulator_anions": 2.062, "bonds_to_insulator_cations": 0.25, "bonds_along_the_face": 0.0, "share_with_under_four_bonds": 0.0}, "largest_force_left_ev_angstrom": 0.066, "quench_ps": 13.8, "structure_from_learned_potential": {"lattice_angstrom": [[11.361, 0.0, 0.0], [0.0, 11.361, 0.0], [0.0, 0.0, 35.817]], "sites_fractional": [["Ge", 0.9769, 0.9928, 0.4026], ["Ge", 0.2474, 0.266, 0.3836], ["Ge", 0.9938, 0.4717, 0.3973], ["Ge", 0.2632, 0.7681, 0.4008], ["Ge", 0.487, 0.9719, 0.4017], ["Ge", 0.7617, 0.265, 0.4003], ["Ge", 0.4669, 0.4676, 0.3981], ["Ge", 0.7755, 0.7698, 0.3988], ["Ge", 0.119, 0.3866, 0.348], ["Ge", 0.3825, 0.1183, 0.3589], ["Ge", 0.1214, 0.8803, 0.3617], ["Ge", 0.3724, 0.6273, 0.3602], ["Ge", 0.621, 0.3713, 0.3591], ["Ge", 0.8703, 0.1258, 0.3595], ["Ge", 0.6277, 0.872, 0.3589], ["Ge", 0.8797, 0.6225, 0.3612], ["Ge", 0.9946, 0.2447, 0.3166], ["Ge", 0.2487, 0.9987, 0.3194], ["Ge", 0.0025, 0.7501, 0.3201], ["Ge", 0.2553, 0.5106, 0.3157], ["Ge", 0.5021, 0.2461, 0.318], ["Ge", 0.7484, 0.0012, 0.3187], ["Ge", 0.5012, 0.7474, 0.319], ["Ge", 0.7484, 0.501, 0.3199], ["Ge", 0.125, 0.125, 0.2775], ["Ge", 0.375, 0.375, 0.2775], ["Ge", 0.125, 0.625, 0.2775], ["Ge", 0.375, 0.875, 0.2775], ["Ge", 0.625, 0.125, 0.2775], ["Ge", 0.875, 0.375, 0.2775], ["Ge", 0.625, 0.625, 0.2775], ["Ge", 0.875, 0.875, 0.2775], ["Ge", 0.0, 0.0, 0.2379], ["Ge", 0.25, 0.25, 0.2379], ["Ge", 0.0, 0.5, 0.2379], ["Ge", 0.25, 0.75, 0.2379], ["Ge", 0.5, 0.0, 0.2379], ["Ge", 0.75, 0.25, 0.2379], ["Ge", 0.5, 0.5, 0.2379], ["Ge", 0.75, 0.75, 0.2379], ["Ge", 0.125, 0.375, 0.1982], ["Ge", 0.375, 0.125, 0.1982], ["Ge", 0.125, 0.875, 0.1982], ["Ge", 0.375, 0.625, 0.1982], ["Ge", 0.625, 0.375, 0.1982], ["Ge", 0.875, 0.125, 0.1982], ["Ge", 0.625, 0.875, 0.1982], ["Ge", 0.875, 0.625, 0.1982], ["Ge", 0.0, 0.25, 0.1586], ["Ge", 0.25, 0.0, 0.1586], ["Ge", 0.0, 0.75, 0.1586], ["Ge", 0.25, 0.5, 0.1586], ["Ge", 0.5, 0.25, 0.1586], ["Ge", 0.75, 0.0, 0.1586], ["Ge", 0.5, 0.75, 0.1586], ["Ge", 0.75, 0.5, 0.1586], ["Ge", 0.125, 0.125, 0.1189], ["Ge", 0.375, 0.375, 0.1189], ["Ge", 0.125, 0.625, 0.1189], ["Ge", 0.375, 0.875, 0.1189], ["Ge", 0.625, 0.125, 0.1189], ["Ge", 0.875, 0.375, 0.1189], ["Ge", 0.625, 0.625, 0.1189], ["Ge", 0.875, 0.875, 0.1189], ["Ge", 0.0041, 0.9957, 0.0818], ["Ge", 0.2513, 0.2525, 0.0789], ["Ge", 0.0037, 0.4984, 0.0786], ["Ge", 0.2585, 0.7446, 0.0765], ["Ge", 0.5083, 0.995, 0.077], ["Ge", 0.7496, 0.249, 0.078], ["Ge", 0.495, 0.5048, 0.0809], ["Ge", 0.7547, 0.7498, 0.077], ["Ge", 0.1335, 0.3833, 0.0378], ["Ge", 0.389, 0.135, 0.0411], ["Ge", 0.1335, 0.8828, 0.0411], ["Ge", 0.3823, 0.6139, 0.0342], ["Ge", 0.6205, 0.3866, 0.0428], ["Ge", 0.8851, 0.1173, 0.042], ["Ge", 0.6322, 0.8705, 0.0332], ["Ge", 0.8911, 0.6296, 0.0382], ["Ge", 0.028, 0.2223, 0.0035], ["Ge", 0.2508, 0.0221, 0.0049], ["Ge", 0.0067, 0.7747, 0.9981], ["Ge", 0.2527, 0.501, 0.9867], ["Ge", 0.485, 0.2837, 0.0001], ["Ge", 0.7901, 0.984, 0.9976], ["Ge", 0.5421, 0.7049, 0.9933], ["Ge", 0.7505, 0.5054, 0.0048], ["O", 0.284, 0.2544, 0.6412], ["Mg", 0.6643, 0.2293, 0.6124], ["O", 0.8011, 0.5382, 0.7674], ["O", 0.2568, 0.6249, 0.9566], ["Mg", 0.2399, 0.9255, 0.8025], ["Mg", 0.7655, 0.9276, 0.7202], ["Ba", 0.0848, 0.8612, 0.4922], ["O", 0.1396, 0.4361, 0.9541], ["O", 0.1545, 0.2796, 0.4849], ["Mg", 0.0502, 0.0471, 0.8514], ["O", 0.6283, 0.6241, 0.6237], ["O", 0.6313, 0.4959, 0.7073], ["Mg", 0.8679, 0.7015, 0.7762], ["Mg", 0.8579, 0.0674, 0.6621], ["Mg", 0.9581, 0.4059, 0.9432], ["Mg", 0.3306, 0.1503, 0.8489], ["O", 0.4898, 0.7513, 0.9488], ["O", 0.3688, 0.7713, 0.5996], ["Mg", 0.3156, 0.7826, 0.9452], ["Mg", 0.1665, 0.1267, 0.4568], ["O", 0.0427, 0.6863, 0.7714], ["Mg", 0.4361, 0.5248, 0.7465], ["Ba", 0.0594, 0.1197, 0.7593], ["Ba", 0.075, 0.52, 0.5207], ["Mg", 0.2975, 0.1183, 0.5234], ["Ba", 0.4833, 0.23, 0.465], ["Mg", 0.726, 0.7787, 0.8643], ["Ba", 0.7525, 0.4038, 0.538], ["O", 0.4092, 0.9672, 0.6726], ["O", 0.2964, 0.5106, 0.4941], ["O", 0.3043, 0.9513, 0.9644], ["Mg", 0.2453, 0.0365, 0.9168], ["Mg", 0.6637, 0.4271, 0.7579], ["Mg", 0.3107, 0.8696, 0.713], ["O", 0.9087, 0.1231, 0.8731], ["O", 0.7758, 0.0615, 0.9541], ["Mg", 0.711, 0.5067, 0.6529], ["Mg", 0.0606, 0.2223, 0.527], ["O", 0.9179, 0.5656, 0.9262], ["O", 0.1354, 0.2187, 0.4131], ["Mg", 0.0915, 0.7314, 0.8207], ["O", 0.7353, 0.871, 0.5075], ["O", 0.966, 0.6954, 0.5122], ["O", 0.3979, 0.2557, 0.5354], ["O", 0.7144, 0.7207, 0.4416], ["Mg", 0.297, 0.6326, 0.6845], ["O", 0.6817, 0.6098, 0.8787], ["O", 0.8752, 0.8568, 0.9823], ["Mg", 0.4159, 0.4714, 0.8222], ["O", 0.8877, 0.3583, 0.4139], ["Mg", 0.3184, 0.6043, 0.5951], ["O", 0.985, 0.3498, 0.8916], ["Ba", 0.5718, 0.7744, 0.6671], ["O", 0.8089, 0.4275, 0.8382], ["Ba", 0.5068, 0.3604, 0.9], ["O", 0.0683, 0.4669, 0.4406], ["O", 0.1827, 0.2572, 0.7173], ["Mg", 0.0977, 0.5978, 0.9244], ["O", 0.2863, 0.8131, 0.516], ["O", 0.0728, 0.0003, 0.9075], ["O", 0.5717, 0.2241, 0.9641], ["O", 0.7062, 0.2145, 0.4423], ["O", 0.4142, 0.5747, 0.8689], ["Mg", 0.7513, 0.2487, 0.953], ["O", 0.4095, 0.3811, 0.7171], ["O", 0.4354, 0.0044, 0.5354], ["Mg", 0.0362, 0.1919, 0.9082], ["O", 0.8174, 0.3929, 0.9795], ["O", 0.8123, 0.2169, 0.638], ["Mg", 0.4158, 0.9243, 0.8655], ["Mg", 0.3302, 0.894, 0.5621], ["O", 0.5536, 0.5109, 0.7905], ["Mg", 0.1805, 0.4039, 0.7494], ["Mg", 0.1199, 0.0813, 0.5902], ["Mg", 0.3328, 0.6772, 0.4849], ["O", 0.3891, 0.3124, 0.8425], ["Mg", 0.8896, 0.9976, 0.9113], ["O", 0.5303, 0.1209, 0.6171], ["Mg", 0.7617, 0.6019, 0.7188], ["O", 0.0301, 0.0933, 0.6405], ["O", 0.1306, 0.064, 0.5337], ["O", 0.4038, 0.068, 0.8947], ["O", 0.0721, 0.2513, 0.5788], ["O", 0.0124, 0.046, 0.4478], ["Mg", 0.8095, 0.7187, 0.4978], ["O", 0.5479, 0.9904, 0.4474], ["O", 0.8649, 0.0741, 0.7177], ["Mg", 0.1423, 0.2007, 0.6676], ["Mg", 0.8023, 0.492, 0.8904], ["O", 0.1201, 0.6655, 0.8731], ["Ba", 0.7842, 0.0877, 0.501], ["O", 0.2887, 0.8355, 0.8938], ["O", 0.731, 0.3306, 0.9062], ["O", 0.9172, 0.2869, 0.5043], ["O", 0.7645, 0.2916, 0.7613], ["O", 0.2655, 0.7477, 0.8089], ["O", 0.1868, 0.5342, 0.7124], ["O", 0.9677, 0.2331, 0.9583], ["Mg", 0.965, 0.2463, 0.6198], ["Mg", 0.2284, 0.6458, 0.7643], ["Mg", 0.2812, 0.3899, 0.6801], ["O", 0.2214, 0.7836, 0.6746], ["O", 0.457, 0.5338, 0.5672], ["Mg", 0.3964, 0.9211, 0.4846], ["O", 0.036, 0.3568, 0.7763], ["O", 0.3873, 0.0012, 0.8188], ["Mg", 0.2262, 0.2839, 0.9506], ["Mg", 0.5064, 0.4981, 0.6172], ["Mg", 0.7119, 0.1462, 0.7379], ["Mg", 0.3534, 0.4272, 0.54], ["Mg", 0.3684, 0.1098, 0.6315], ["O", 0.6102, 0.3774, 0.6353], ["O", 0.2429, 0.9716, 0.7495], ["Mg", 0.626, 0.8503, 0.4678], ["O", 0.2664, 0.003, 0.6023], ["O", 0.5298, 0.4807, 0.4419], ["O", 0.8759, 0.8773, 0.4176], ["Mg", 0.5116, 0.14, 0.5609], ["Mg", 0.5742, 0.0571, 0.6679], ["O", 0.0507, 0.7517, 0.9511], ["O", 0.3155, 0.0705, 0.4705], ["Mg", 0.1791, 0.3564, 0.6072], ["O", 0.6597, 0.608, 0.9778], ["O", 0.292, 0.4933, 0.7836], ["Mg", 0.2983, 0.8744, 0.6367], ["O", 0.1661, 0.1401, 0.8252], ["O", 0.3547, 0.5283, 0.6456], ["Mg", 0.8766, 0.3972, 0.7895], ["O", 0.5599, 0.8361, 0.8718], ["O", 0.8556, 0.5489, 0.6773], ["Ba", 0.5514, 0.9897, 0.9373], ["O", 0.7146, 0.9539, 0.6671], ["O", 0.3643, 0.368, 0.9742], ["Mg", 0.1072, 0.8389, 0.8884], ["O", 0.4938, 0.7475, 0.4806], ["O", 0.8049, 0.7635, 0.7276], ["O", 0.3842, 0.6971, 0.7292], ["Mg", 0.2897, 0.688, 0.86], ["O", 0.8368, 0.8446, 0.8985], ["Ba", 0.0186, 0.696, 0.6956], ["O", 0.2179, 0.7132, 0.4434], ["Mg", 0.5309, 0.677, 0.8936], ["Ba", 0.1485, 0.37, 0.8422], ["O", 0.3423, 0.365, 0.414], ["O", 0.583, 0.1889, 0.7029], ["O", 0.2171, 0.4825, 0.5736], ["Ba", 0.5748, 0.7239, 0.5568], ["O", 0.2087, 0.2057, 0.9053], ["O", 0.3716, 0.8744, 0.4166], ["Mg", 0.8425, 0.2813, 0.8677], ["Mg", 0.7025, 0.5647, 0.821], ["Ba", 0.9214, 0.3537, 0.7027], ["O", 0.0864, 0.8943, 0.8341], ["O", 0.066, 0.3494, 0.6497], ["Mg", 0.8771, 0.7278, 0.9333], ["Mg", 0.5492, 0.3482, 0.687], ["O", 0.6976, 0.5929, 0.5098], ["O", 0.6692, 0.2075, 0.5548], ["O", 0.1663, 0.1476, 0.9862], ["Mg", 0.5969, 0.6119, 0.4671], ["O", 0.7493, 0.7349, 0.8133], ["Mg", 0.2289, 0.4121, 0.4563], ["Ba", 0.5486, 0.8359, 0.7889], ["O", 0.637, 0.9913, 0.7509], ["Mg", 0.9989, 0.3053, 0.4559], ["Ba", 0.4008, 0.1504, 0.7481]]}, "structure_after_r2scan": {"lattice_angstrom": [[11.361, 0.0, 0.0], [0.0, 11.361, 0.0], [0.0, 0.0, 35.817]], "sites_fractional": [["Ge", 0.9697, 0.9913, 0.4001], ["Ge", 0.2465, 0.2641, 0.382], ["Ge", 0.9884, 0.4685, 0.3948], ["Ge", 0.2575, 0.7676, 0.3982], ["Ge", 0.4816, 0.9707, 0.3997], ["Ge", 0.7541, 0.2641, 0.398], ["Ge", 0.4612, 0.4663, 0.3976], ["Ge", 0.7693, 0.7675, 0.3974], ["Ge", 0.1183, 0.3843, 0.3468], ["Ge", 0.3815, 0.1186, 0.358], ["Ge", 0.1177, 0.8812, 0.3605], ["Ge", 0.3693, 0.6265, 0.3598], ["Ge", 0.6153, 0.3733, 0.358], ["Ge", 0.8655, 0.1263, 0.3583], ["Ge", 0.6245, 0.8715, 0.3578], ["Ge", 0.8761, 0.622, 0.3603], ["Ge", 0.993, 0.2432, 0.3158], ["Ge", 0.2478, 0.998, 0.3185], ["Ge", 0.0006, 0.7494, 0.3191], ["Ge", 0.2544, 0.5094, 0.3148], ["Ge", 0.5007, 0.2456, 0.3169], ["Ge", 0.7467, 0.9996, 0.3175], ["Ge", 0.4994, 0.7457, 0.3182], ["Ge", 0.7469, 0.5002, 0.3189], ["Ge", 0.125, 0.125, 0.2775], ["Ge", 0.375, 0.375, 0.2775], ["Ge", 0.125, 0.625, 0.2775], ["Ge", 0.375, 0.875, 0.2775], ["Ge", 0.625, 0.125, 0.2775], ["Ge", 0.875, 0.375, 0.2775], ["Ge", 0.625, 0.625, 0.2775], ["Ge", 0.875, 0.875, 0.2775], ["Ge", 0.0, 0.0, 0.2379], ["Ge", 0.25, 0.25, 0.2379], ["Ge", 0.0, 0.5, 0.2379], ["Ge", 0.25, 0.75, 0.2379], ["Ge", 0.5, 0.0, 0.2379], ["Ge", 0.75, 0.25, 0.2379], ["Ge", 0.5, 0.5, 0.2379], ["Ge", 0.75, 0.75, 0.2379], ["Ge", 0.125, 0.375, 0.1982], ["Ge", 0.375, 0.125, 0.1982], ["Ge", 0.125, 0.875, 0.1982], ["Ge", 0.375, 0.625, 0.1982], ["Ge", 0.625, 0.375, 0.1982], ["Ge", 0.875, 0.125, 0.1982], ["Ge", 0.625, 0.875, 0.1982], ["Ge", 0.875, 0.625, 0.1982], ["Ge", 0.0, 0.25, 0.1586], ["Ge", 0.25, 0.0, 0.1586], ["Ge", 0.0, 0.75, 0.1586], ["Ge", 0.25, 0.5, 0.1586], ["Ge", 0.5, 0.25, 0.1586], ["Ge", 0.75, 0.0, 0.1586], ["Ge", 0.5, 0.75, 0.1586], ["Ge", 0.75, 0.5, 0.1586], ["Ge", 0.125, 0.125, 0.1189], ["Ge", 0.375, 0.375, 0.1189], ["Ge", 0.125, 0.625, 0.1189], ["Ge", 0.375, 0.875, 0.1189], ["Ge", 0.625, 0.125, 0.1189], ["Ge", 0.875, 0.375, 0.1189], ["Ge", 0.625, 0.625, 0.1189], ["Ge", 0.875, 0.875, 0.1189], ["Ge", 0.0026, 0.9958, 0.0815], ["Ge", 0.2486, 0.2542, 0.0795], ["Ge", 0.0008, 0.5008, 0.0788], ["Ge", 0.2569, 0.7449, 0.0769], ["Ge", 0.5062, 0.9966, 0.0776], ["Ge", 0.746, 0.2513, 0.0788], ["Ge", 0.494, 0.505, 0.0809], ["Ge", 0.7524, 0.7515, 0.0767], ["Ge", 0.1302, 0.3847, 0.0385], ["Ge", 0.3835, 0.1338, 0.0419], ["Ge", 0.1298, 0.8789, 0.0404], ["Ge", 0.3781, 0.6146, 0.0344], ["Ge", 0.6151, 0.3835, 0.0421], ["Ge", 0.8793, 0.12, 0.0431], ["Ge", 0.6272, 0.8726, 0.033], ["Ge", 0.8853, 0.6289, 0.0372], ["Ge", 0.0249, 0.2219, 0.0061], ["Ge", 0.2483, 0.0189, 0.0054], ["Ge", 0.9956, 0.7788, 0.9972], ["Ge", 0.2441, 0.506, 0.9875], ["Ge", 0.4734, 0.2819, 0.9999], ["Ge", 0.7817, 0.9908, 0.999], ["Ge", 0.5377, 0.7065, 0.9933], ["Ge", 0.7437, 0.5037, 0.0042], ["O", 0.2728, 0.2463, 0.6402], ["Mg", 0.6498, 0.2263, 0.6103], ["O", 0.7922, 0.5341, 0.7665], ["O", 0.2452, 0.6344, 0.9593], ["Mg", 0.2271, 0.9126, 0.7998], ["Mg", 0.7552, 0.9264, 0.7185], ["Ba", 0.0713, 0.8597, 0.489], ["O", 0.1289, 0.4452, 0.9554], ["O", 0.1368, 0.2794, 0.4825], ["Mg", 0.0389, 0.0413, 0.8516], ["O", 0.618, 0.6228, 0.6228], ["O", 0.6201, 0.4943, 0.7057], ["Mg", 0.8554, 0.699, 0.7753], ["Mg", 0.8464, 0.0637, 0.66], ["Mg", 0.9486, 0.4049, 0.9436], ["Mg", 0.3233, 0.1378, 0.8427], ["O", 0.4855, 0.7498, 0.9486], ["O", 0.3545, 0.766, 0.5959], ["Mg", 0.3129, 0.785, 0.9453], ["Mg", 0.1547, 0.1282, 0.4545], ["O", 0.0302, 0.6858, 0.7708], ["Mg", 0.4255, 0.5211, 0.7452], ["Ba", 0.0461, 0.1143, 0.7589], ["Ba", 0.0612, 0.5163, 0.5212], ["Mg", 0.2834, 0.1145, 0.5211], ["Ba", 0.4773, 0.2266, 0.4654], ["Mg", 0.7113, 0.7748, 0.8638], ["Ba", 0.7368, 0.4078, 0.5403], ["O", 0.3979, 0.9615, 0.6707], ["O", 0.2833, 0.5096, 0.4928], ["O", 0.2985, 0.9541, 0.9635], ["Mg", 0.2404, 0.0464, 0.917], ["Mg", 0.6539, 0.4233, 0.7565], ["Mg", 0.2986, 0.8637, 0.711], ["O", 0.8982, 0.1172, 0.8744], ["O", 0.7682, 0.0677, 0.9555], ["Mg", 0.702, 0.504, 0.6516], ["Mg", 0.0472, 0.2206, 0.5255], ["O", 0.9027, 0.5625, 0.9264], ["O", 0.1322, 0.2162, 0.4098], ["Mg", 0.0783, 0.7255, 0.8209], ["O", 0.7255, 0.872, 0.5058], ["O", 0.9561, 0.6947, 0.5116], ["O", 0.3819, 0.2532, 0.5328], ["O", 0.7058, 0.7206, 0.4399], ["Mg", 0.2841, 0.6255, 0.6836], ["O", 0.672, 0.6066, 0.878], ["O", 0.8687, 0.8674, 0.983], ["Mg", 0.4073, 0.4626, 0.8202], ["O", 0.8802, 0.3576, 0.4111], ["Mg", 0.3067, 0.5991, 0.5939], ["O", 0.9692, 0.3464, 0.8922], ["Ba", 0.5659, 0.7678, 0.6692], ["O", 0.7971, 0.4214, 0.8377], ["Ba", 0.4798, 0.336, 0.898], ["O", 0.0576, 0.4677, 0.4387], ["O", 0.1706, 0.2512, 0.7163], ["Mg", 0.0824, 0.5988, 0.9249], ["O", 0.2717, 0.8135, 0.5126], ["O", 0.0681, 0.9974, 0.9075], ["O", 0.5544, 0.2185, 0.9635], ["O", 0.7013, 0.2117, 0.44], ["O", 0.4009, 0.56, 0.8685], ["Mg", 0.7277, 0.2489, 0.9524], ["O", 0.398, 0.3767, 0.7158], ["O", 0.4213, 0.002, 0.5331], ["Mg", 0.0277, 0.1914, 0.9085], ["O", 0.8029, 0.3893, 0.9774], ["O", 0.7994, 0.209, 0.6338], ["Mg", 0.399, 0.9144, 0.863], ["Mg", 0.3147, 0.8905, 0.5592], ["O", 0.544, 0.5074, 0.7891], ["Mg", 0.1733, 0.3975, 0.7494], ["Mg", 0.1074, 0.0758, 0.5883], ["Mg", 0.321, 0.6759, 0.4832], ["O", 0.3791, 0.2998, 0.8371], ["Mg", 0.8821, 0.9931, 0.9132], ["O", 0.5178, 0.1158, 0.6147], ["Mg", 0.7524, 0.5974, 0.7179], ["O", 0.0183, 0.0867, 0.6383], ["O", 0.1166, 0.0613, 0.5313], ["O", 0.3936, 0.0628, 0.8909], ["O", 0.0619, 0.247, 0.5773], ["O", 0.003, 0.0456, 0.445], ["Mg", 0.7989, 0.7187, 0.498], ["O", 0.5388, 0.9909, 0.4454], ["O", 0.8553, 0.0718, 0.7156], ["Mg", 0.1304, 0.1918, 0.6665], ["Mg", 0.7872, 0.4849, 0.8905], ["O", 0.1076, 0.6609, 0.8735], ["Ba", 0.7733, 0.089, 0.5007], ["O", 0.2836, 0.8224, 0.8932], ["O", 0.7095, 0.3217, 0.9045], ["O", 0.9026, 0.2921, 0.5046], ["O", 0.7564, 0.2889, 0.7593], ["O", 0.2527, 0.7382, 0.8088], ["O", 0.1725, 0.5287, 0.7119], ["O", 0.9774, 0.2383, 0.96], ["Mg", 0.9538, 0.2415, 0.6184], ["Mg", 0.216, 0.64, 0.7638], ["Mg", 0.2691, 0.3824, 0.6791], ["O", 0.211, 0.7768, 0.6723], ["O", 0.4472, 0.5299, 0.5658], ["Mg", 0.3837, 0.9202, 0.4824], ["O", 0.0276, 0.3525, 0.7767], ["O", 0.3746, 0.9889, 0.8153], ["Mg", 0.2056, 0.2879, 0.9543], ["Mg", 0.4957, 0.4968, 0.6161], ["Mg", 0.7021, 0.1453, 0.7356], ["Mg", 0.3413, 0.425, 0.5385], ["Mg", 0.3565, 0.1018, 0.6303], ["O", 0.6003, 0.3754, 0.6334], ["O", 0.2256, 0.9633, 0.7472], ["Mg", 0.6158, 0.8505, 0.4664], ["O", 0.254, 0.9973, 0.6003], ["O", 0.5245, 0.4781, 0.4412], ["O", 0.8723, 0.8737, 0.4149], ["Mg", 0.4952, 0.1378, 0.5591], ["Mg", 0.5644, 0.0525, 0.6656], ["O", 0.0303, 0.7513, 0.95], ["O", 0.3043, 0.071, 0.4679], ["Mg", 0.1695, 0.3498, 0.6061], ["O", 0.6558, 0.6105, 0.9779], ["O", 0.2825, 0.4889, 0.7826], ["Mg", 0.2886, 0.8668, 0.6343], ["O", 0.153, 0.1375, 0.826], ["O", 0.3429, 0.523, 0.6443], ["Mg", 0.8663, 0.3922, 0.7892], ["O", 0.5436, 0.8265, 0.8695], ["O", 0.847, 0.5481, 0.6758], ["Ba", 0.5583, 0.9774, 0.9297], ["O", 0.7042, 0.9494, 0.6651], ["O", 0.3525, 0.3674, 0.9756], ["Mg", 0.1075, 0.8362, 0.8884], ["O", 0.4823, 0.7475, 0.4782], ["O", 0.7881, 0.7607, 0.7268], ["O", 0.3726, 0.6927, 0.7278], ["Mg", 0.2779, 0.676, 0.8596], ["O", 0.8017, 0.8486, 0.9029], ["Ba", 0.0074, 0.6985, 0.6948], ["O", 0.211, 0.7122, 0.4403], ["Mg", 0.5181, 0.6665, 0.892], ["Ba", 0.1387, 0.3646, 0.8424], ["O", 0.3361, 0.3657, 0.4128], ["O", 0.5729, 0.186, 0.6999], ["O", 0.2056, 0.4774, 0.5726], ["Ba", 0.5622, 0.7256, 0.557], ["O", 0.2006, 0.2129, 0.9084], ["O", 0.3643, 0.8756, 0.4132], ["Mg", 0.8288, 0.2748, 0.868], ["Mg", 0.6933, 0.5602, 0.8204], ["Ba", 0.9222, 0.3575, 0.7034], ["O", 0.0772, 0.8888, 0.8344], ["O", 0.0557, 0.3421, 0.6485], ["Mg", 0.856, 0.7232, 0.9333], ["Mg", 0.5379, 0.3462, 0.6853], ["O", 0.6864, 0.5939, 0.5095], ["O", 0.6507, 0.2089, 0.5511], ["O", 0.161, 0.1445, 0.9896], ["Mg", 0.5873, 0.6121, 0.4664], ["O", 0.7398, 0.7321, 0.813], ["Mg", 0.2169, 0.411, 0.455], ["Ba", 0.54, 0.8303, 0.7863], ["O", 0.6248, 0.9893, 0.7484], ["Mg", 0.9806, 0.312, 0.4562], ["Ba", 0.3901, 0.1442, 0.7441]]}, "definitions": "The barrier for holes is the channel's valence edge less the insulator's, and that for electrons is the insulator's conduction edge less the channel's. By our own rule, the glass's valence edge passes over one filled level for every 20 anions, which in oxides usually puts it 0.2 to 0.7 eV under the highest, and with nitrogen can put it further. Its conduction edge passes over up to as many empty levels that are spread over fewer than ten atoms.", "run_times": ["r²SCAN and HSE06 on the channel's crystal in our DFT code (8 atoms): 44 s on 16 vCPUs (Intel Xeon).", "melt, quench and vibrations of the glass with PET-MAD, 6 runs (120 atoms): 1,067 to 2,972 s each on 4 vCPUs (AMD EPYC, Intel Xeon).", "r²SCAN relaxation of the glass in our DFT code, 6 runs (120 atoms): 136 to 436 s each on 16 vCPUs (AMD EPYC, Intel Xeon).", "levels of the glass in our DFT code, once with HSE06 and twice with dielectric-dependent PBE0, 6 runs (120 atoms): 425 to 1,077 s each on 16 vCPUs (AMD EPYC, Intel Xeon).", "melt and quench of the insulator on the channel with PET-MAD, 10 runs (254 atoms): 1,263 to 3,020 s each on 16 vCPUs (AMD EPYC).", "r²SCAN relaxation of the stack in our DFT code, 10 runs (254 atoms): 284 to 1,009 s each on 16 vCPUs (AMD EPYC, Intel Xeon)."]}